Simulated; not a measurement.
{"series": "CHCHCHCHCO* + O* → CCHCHCHCO* + OH*, on the clean faces of conductors", "what_changes": "the face", "about": "These values are gathered from the members' own records, and the series may have further members that aren't given here. A pair of members is compared in the methods that have both. The methods disagree on it if two put it in opposite orders, each by more than any stated margin, and it's otherwise too close to tell if one is within that margin. Signs are counted likewise. A percentage is null where the mean size is within the margin. Agreement between methods doesn't show that they're right.", "quantities": [{"quantity": "the reaction's energy, in eV", "methods_and_checks": ["Plane-wave PAW DFT. rev-vdW-DF2 made the structures and vibrations, from starts that learned potentials proposed, and r²SCAN+rVV10, optB88-vdW and RPBE are single points on those structures. optB88-vdW is close kin to rev-vdW-DF2, so their agreement shows little, and RPBE has no dispersion, so it binds large fragments too weakly. A star marks what is adsorbed. Each fragment is alone in its cell on a clean face, where a film that grows is crowded and rough. Energies are electronic, with no zero-point energy unless they say so. Against 9 binding energies of H, O and small molecules on Ru, Rh and Ir, derived from measurements, the mean absolute error was 0.33 eV (29% of the mean size) in rev-vdW-DF2, 0.49 (43%) in r²SCAN+rVV10, 0.33 (29%) in optB88-vdW and 0.29 (25%) in RPBE. In rev-vdW-DF2, all of them were too strong. RPBE's error is mostly that of NH₃ and two alkanes, which it binds too weakly or not at all. In rev-vdW-DF2, 7 differences between them of over 0.2 eV (0.61 on average) were 25% off, and 100% had the right sign. So rev-vdW-DF2 missed our pass mark (0.2 eV and 25%, with differences under 50% off and 85% right in sign). Trends between faces are barely tested. No measured case had a halogen, a precursor or a large ligand, or was on Mo or a compound."], "members": [{"member": "Co(0001)", "note": "CCHCHCHCO* changes the cell's moment by -3.4 μB in rev-vdW-DF2, but by -1.3 in r²SCAN+rVV10, so their magnetic states may differ.", "rev-vdW-DF2": 0.2, "r²SCAN+rVV10": 0.07, "optB88-vdW": 0.18, "RPBE": 0.16}, {"member": "Pt(111)", "rev-vdW-DF2": -0.02, "r²SCAN+rVV10": -0.04, "optB88-vdW": 0.01, "RPBE": -0.09}, {"member": "Rh(111)", "rev-vdW-DF2": 0.3, "r²SCAN+rVV10": 0.19, "optB88-vdW": 0.34, "RPBE": 0.36}], "agreement": {"margin": 0.05, "all methods but RPBE": {"on_each_member's_sign": {"agree": 2, "disagree": 0, "too_close_to_tell": 1}, "on_each_pair's_order": {"agree": 3, "disagree": 0}}, "all methods": {"on_each_member's_sign": {"agree": 2, "disagree": 0, "too_close_to_tell": 1}, "on_each_pair's_order": {"agree": 3, "disagree": 0}}, "r²SCAN+rVV10 against rev-vdW-DF2": {"on_each_member's_sign": {"agree": 2, "disagree": 0, "too_close_to_tell": 1}, "on_each_pair's_order": {"agree": 3, "disagree": 0}, "mean_difference": -0.0867, "mean_absolute_difference_as_percent_of_the_mean_size": 50.0, "mean_absolute_difference_in_changes_between_members_as_percent_of_their_mean_size": 34.4}, "optB88-vdW against rev-vdW-DF2": {"on_each_member's_sign": {"agree": 2, "disagree": 0, "too_close_to_tell": 1}, "on_each_pair's_order": {"agree": 3, "disagree": 0}, "mean_difference": 0.0167, "mean_absolute_difference_as_percent_of_the_mean_size": 17.3, "mean_absolute_difference_in_changes_between_members_as_percent_of_their_mean_size": 18.8}, "RPBE against rev-vdW-DF2": {"on_each_member's_sign": {"agree": 2, "disagree": 0, "too_close_to_tell": 1}, "on_each_pair's_order": {"agree": 3, "disagree": 0}, "mean_difference": -0.0167, "mean_absolute_difference_as_percent_of_the_mean_size": 32.7, "mean_absolute_difference_in_changes_between_members_as_percent_of_their_mean_size": 40.6}}}, {"quantity": "the barrier, as the rise from the reactants to the highest of them, the top and the products, in eV", "methods_and_checks": ["Plane-wave PAW DFT. rev-vdW-DF2 made the structures and vibrations, from starts that learned potentials proposed, and r²SCAN+rVV10, optB88-vdW and RPBE are single points on those structures. optB88-vdW is close kin to rev-vdW-DF2, so their agreement shows little, and RPBE has no dispersion, so it binds large fragments too weakly. A star marks what is adsorbed. Each fragment is alone in its cell on a clean face, where a film that grows is crowded and rough. Energies are electronic, with no zero-point energy unless they say so. Against 15 barriers of small molecules on Ru, Rh, Ir and NiAl, derived from measurements (three are those of functionals that match molecular beams, one of them RPBE), the mean absolute error was 0.41 eV (46% of the mean size) in rev-vdW-DF2, 0.50 (55%) in r²SCAN+rVV10, 0.35 (39%) in optB88-vdW and 0.16 (18%) in RPBE. On average rev-vdW-DF2 put the 7 from the gas 0.56 eV (77%) too low, the 5 splittings on the surface 0.29 eV (31%) too low and the 3 recombinations 0.28 eV (22%) too high. In rev-vdW-DF2, 29 differences between them of over 0.2 eV (0.87 on average) were 58% off, and 86% had the right sign. So rev-vdW-DF2 missed our pass mark (0.2 eV and 25%, with differences under 50% off and 85% right in sign). RPBE met it. Trends between faces are barely tested. No measured case had a halogen, a precursor or a large ligand, or was on Mo or a silicide."], "members": [{"member": "Co(0001)", "note": "CCHCHCHCO* changes the cell's moment by -3.4 μB in rev-vdW-DF2, but by -1.3 in r²SCAN+rVV10, so their magnetic states may differ.", "rev-vdW-DF2": 1.17, "r²SCAN+rVV10": 1.06, "optB88-vdW": 1.21, "RPBE": 1.15}, {"member": "Pt(111)", "rev-vdW-DF2": 1.46, "r²SCAN+rVV10": 1.59, "optB88-vdW": 1.49, "RPBE": 1.49}, {"member": "Rh(111)", "rev-vdW-DF2": 1.5, "r²SCAN+rVV10": 1.6, "optB88-vdW": 1.53, "RPBE": 1.5}], "agreement": {"margin": 0.05, "all methods but RPBE": {"on_each_member's_sign": {"agree": 3, "disagree": 0}, "on_each_pair's_order": {"agree": 2, "disagree": 0, "too_close_to_tell": 1}}, "all methods": {"on_each_member's_sign": {"agree": 3, "disagree": 0}, "on_each_pair's_order": {"agree": 2, "disagree": 0, "too_close_to_tell": 1}}, "r²SCAN+rVV10 against rev-vdW-DF2": {"on_each_member's_sign": {"agree": 3, "disagree": 0}, "on_each_pair's_order": {"agree": 2, "disagree": 0, "too_close_to_tell": 1}, "mean_difference": 0.04, "mean_absolute_difference_as_percent_of_the_mean_size": 8.2, "mean_absolute_difference_in_changes_between_members_as_percent_of_their_mean_size": 72.7}, "optB88-vdW against rev-vdW-DF2": {"on_each_member's_sign": {"agree": 3, "disagree": 0}, "on_each_pair's_order": {"agree": 2, "disagree": 0, "too_close_to_tell": 1}, "mean_difference": 0.0333, "mean_absolute_difference_as_percent_of_the_mean_size": 2.4, "mean_absolute_difference_in_changes_between_members_as_percent_of_their_mean_size": 3.0}, "RPBE against rev-vdW-DF2": {"on_each_member's_sign": {"agree": 3, "disagree": 0}, "on_each_pair's_order": {"agree": 2, "disagree": 0, "too_close_to_tell": 1}, "mean_difference": 0.00333, "mean_absolute_difference_as_percent_of_the_mean_size": 1.2, "mean_absolute_difference_in_changes_between_members_as_percent_of_their_mean_size": 15.2}}}]}